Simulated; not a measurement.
{"formula": "C16H11AgN4O3", "space_group": "P-1", "property": "band gap", "method": {"name": "HSE06, without phonons or spin–orbit coupling, but for the values that name the coupling", "program": "dft", "known_error": "In our tests on 80 compounds of Cu or Ag, HSE06 missed the measured gap by 0.35 eV on average, and was usually too narrow."}, "notes": ["HSE06's band edges were sought on its k-mesh, at points where the ground state's bands lie at or near their edges, and where its own levels pointed to a narrower gap. So a place that symmetry doesn't fix is usually taken from those bands, and is only rough.", "Coordinates of k are in the reciprocal axes of the conventional cell."], "values": {"band_gap_eV": 2.41, "gap_type": "direct", "valence_top_at": "near k = (0.2, 0.09, 0.31)", "conduction_bottom_at": "near k = (0.2, 0.09, 0.31)", "least_direct_gap_eV": 2.41, "band_gap_with_spin_orbit_eV": 2.4}, "structure": {"cell": {"a": 7.199, "b": 7.305, "c": 14.756, "alpha": 76.96, "beta": 90.22, "gamma": 80.22}, "sites": [["Ag", "2i", 0.1475, 0.1024, 0.0514], ["C", "2i", -0.0051, 0.083, 0.7601], ["C", "2i", 0.05, 0.7544, 0.7881], ["C", "2i", 0.0717, 0.0991, 0.6735], ["C", "2i", 0.1271, 0.7565, 0.7024], ["C", "2i", 0.139, 0.9331, 0.6426], ["C", "2i", 0.2162, 0.9411, 0.5545], ["C", "2i", 0.2768, 0.4504, 0.4846], ["C", "2i", 0.2841, 0.9391, 0.4791], ["C", "2i", 0.2923, 0.4268, 0.3903], ["C", "2i", 0.3459, 0.2497, 0.874], ["C", "2i", 0.3579, 0.934, 0.3961], ["C", "2i", 0.3793, 0.9212, 0.9089], ["C", "2i", 0.433, 0.2522, 0.7907], ["C", "2i", 0.4238, 0.9274, 0.3207], ["C", "2i", 0.4726, 0.9093, 0.8282], ["C", "2i", 0.4952, 0.0785, 0.7654], ["O", "2i", 0.1207, 0.7225, 0.0723], ["O", "2i", 0.2711, 0.4945, 0.1815], ["O", "2i", 0.263, 0.4596, 0.0388], ["N", "2i", 0.0164, 0.0861, 0.1832], ["N", "2i", 0.2194, 0.5576, 0.0974], ["N", "2i", 0.2637, 0.4696, 0.56], ["N", "2i", 0.3144, 0.0878, 0.9314], ["H", "2i", 0.0406, 0.6209, 0.8363], ["H", "2i", 0.0596, 0.7924, 0.2132], ["H", "2i", 0.0812, 0.2381, 0.6305], ["H", "2i", 0.1766, 0.6251, 0.6808], ["H", "2i", 0.1851, 0.3486, 0.3739], ["H", "2i", 0.2989, 0.38, 0.8971], ["H", "2i", 0.4314, 0.3471, 0.3822], ["H", "2i", 0.3535, 0.7932, 0.9571], ["H", "2i", 0.2729, 0.5654, 0.3414], ["H", "2i", 0.4523, 0.3859, 0.7459], ["H", "2i", 0.4727, 0.2289, 0.1856]], "relaxed_in": "r²SCAN+rVV10", "starting_structure": "a measured one from the Crystallography Open Database"}, "ground_state": {"method": "r²SCAN+rVV10", "program": "dft", "energy_above_hull_meV_per_atom": 468, "band_gap_eV": 1.35, "magnetic_order": "none"}, "notes_on_the_results": {"notes": ["The valence bands are as high at the zone-boundary point k = (0, 0, 0.5), to within 0.01 eV.", "The conduction bands are as low at Γ, to within 0.01 eV.", "The gap with spin–orbit coupling is HSE06's, less the 0.01 eV that the coupling takes from the gap in r²SCAN on this structure.", "The remaining notes are on the crystal's structure and ground state.", "Its volume ends 9% smaller than in the measured structure from which it began. The calculation leaves out thermal and zero-point expansion."]}, "run_times": {"this_property": ["HSE06 single point with band energies (70 atoms, 12 k-points, bands at 9 k-points): 52 s on 32 vCPUs (AMD EPYC).", "r²SCAN single point, 2 runs (70 atoms): 14 s (16 k-points) and 30 s (60 k-points) on 16 vCPUs (AMD EPYC).", "r²SCAN single point with band energies, 3 runs (70 atoms, 16 k-points): from 19 s (bands at 15 k-points) to 46 s (bands at 75 k-points) on 16 vCPUs (AMD EPYC), summing to 1.7 min.", "r²SCAN+SOC single point with band energies (70 atoms, 16 k-points, with a search for the band edges over many further k-points): 44 s on 16 vCPUs (AMD EPYC).", "Together these used 78 vCPU-minutes.", "Of these, the runs added for a study of the band edges with spin–orbit coupling (methods run: r²SCAN, r²SCAN+SOC) used 50 vCPU-minutes.", "A calculation may also rest on runs that weren't added for it."]}}